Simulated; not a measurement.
{"formula": "La2ZnNiO6", "space_group": "C2/m", "property": "band gap", "method": {"name": "HSE06, without phonons or spin–orbit coupling, but for the values that name the coupling", "program": "dft", "known_error": "In our tests on eight compounds of Cr, Fe, Co or Ni without moments, HSE06's gap was always wider than the measured one, by 0.5 to 2.3 eV, about as much as it lay above plain r²SCAN's."}, "notes": ["If this gap lies between the filled and the empty d levels of Ni, HSE06 may overstate it, since in pyrite it sets such levels over 1 eV farther apart than GW does (Zhang and Jiang, 2021, Front. Chem. 9, 747972).", "HSE06's band edges were sought on its k-mesh, at points where the ground state's bands lie at or near their edges, and where its own levels pointed to a narrower gap. So a place that symmetry doesn't fix is usually taken from those bands, and is only rough.", "Coordinates of k are in the reciprocal axes of the conventional cell."], "values": {"band_gap_eV": 2.06, "gap_type": "indirect", "valence_top_at": "near k = (0.35, 0, −0.46)", "conduction_bottom_at": "zone-boundary point k = (1, 0, 0)", "least_direct_gap_eV": 2.6, "least_direct_gap_at": "zone-boundary point k = (1, 0, 0)", "band_gap_with_spin_orbit_eV": 2.06}, "structure": {"cell": {"a": 9.423, "b": 5.426, "c": 5.522, "beta": 125.44}, "sites": [["La", "4i", 0.2491, 0, 0.7453], ["Zn", "2a", 0, 0, 0], ["Ni", "2d", 0, 0.5, 0.5], ["O", "4i", 0.2601, 0, 0.1945], ["O", "8j", 0.0357, 0.2581, 0.2974]], "relaxed_in": "r²SCAN+U (U = 2.4 eV on Ni)", "starting_structure": "a calculated one from the Alexandria database"}, "ground_state": {"method": "r²SCAN+U", "program": "dft", "energy_above_hull_meV_per_atom": 2, "band_gap_eV": 1.14, "magnetic_order": "none"}, "notes_on_the_results": {"notes": ["Spin–orbit coupling doesn't change the gap in r²SCAN on this structure, and so is taken not to change HSE06's."]}, "run_times": {"this_property": ["HSE06 single point with band energies (10 atoms, 5×5×5 k-mesh, bands at 6 k-points): 22 s on 16 vCPUs (AMD EPYC).", "r²SCAN single point, 2 runs (10 atoms): 8 s (72 k-points) and 9 s (7×7×7 k-mesh) on 4 vCPUs (AMD EPYC).", "r²SCAN single point with band energies, 3 runs (10 atoms, 72 k-points): from 4 s (bands at 11 k-points) to 9 s (bands at 152 k-points) on 4 vCPUs (AMD EPYC), summing to 18 s.", "r²SCAN+SOC single point with band energies (10 atoms, 72 k-points, with a search for the band edges over many further k-points): 12 s on 16 vCPUs (AMD EPYC).", "Together these used 11 vCPU-minutes.", "Of these, the runs added for a hybrid functional (methods run: HSE06) used 5.9 vCPU-minutes.", "Of these, the runs added for a study of the band edges with spin–orbit coupling (methods run: r²SCAN, r²SCAN+SOC) used 5.5 vCPU-minutes.", "A calculation may also rest on runs that weren't added for it."]}}